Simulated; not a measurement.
{"formula": "K3SrAc2O6", "space_group": "C2/m", "property": "magnetic ordering temperature, exchange couplings and magnons", "method": {"name": "r²SCAN linear response, with a classical Monte Carlo", "program": "The DFT code and UppASD 6.0.2"}, "notes": ["These values belong to the calculated collinear order, which may well not be the real one, and another order would have others.", "The spins are turned slightly, with all the electrons free to relax, and the energy is mapped on E = −Σ J e·e over pairs of unit vectors, so a positive J favours parallel spins.", "The Curie–Weiss temperature is much rougher than an ordering temperature, and can have the wrong sign where couplings compete.", "A coupling's neighbours are the number of such pairs that an atom of its first site has, on average.", "An element's sites are numbered as they come in the structure.", "The values leave out spin–orbit coupling.", "The remaining notes are on the crystal's structure and ground state.", "r²SCAN can give a metal moments that are too large, or that the real one lacks, and can choose the wrong order."], "caution": "Some of these results are doubtful; see the notes after them.", "values": {"curie_temperature_K": 44, "mean_field_temperature_K": 175, "curie_weiss_temperature_K": 175, "model_keeps_the_order": true, "magnon_bandwidth_meV": 663, "spin_wave_stiffness_meV_Å2": 269, "exchange_stiffness_pJ_per_m": 0.46, "mean_spins_with_what_they_induce_μB": {"O2": 0.25}, "chief_couplings": [{"pair": "O2–O2", "distance_Å": 3.29, "neighbours": 1, "J_meV": 2.9}, {"pair": "O2–O2", "distance_Å": 3.44, "neighbours": 1, "J_meV": -0.13}, {"pair": "O2–O2", "distance_Å": 3.75, "neighbours": 2, "J_meV": 1.9}, {"pair": "O2–O2", "distance_Å": 3.88, "neighbours": 1, "J_meV": 0.22}, {"pair": "O2–O2", "distance_Å": 4.9, "neighbours": 1, "J_meV": 35.1}, {"pair": "O2–O2", "distance_Å": 5.75, "neighbours": 1, "J_meV": 0.6}]}, "structure": {"cell": {"a": 6.501, "b": 11.49, "c": 6.598, "beta": 108.24}, "sites": [["K", "2a", 0, 0, 0], ["K", "4g", 0, 0.3396, 0], ["Sr", "2d", 0, 0.5, 0.5], ["Ac", "4h", 0, 0.1643, 0.5], ["O", "4i", 0.2268, 0, 0.7021], ["O", "8j", 0.2426, 0.3312, 0.703]], "relaxed_in": "r²SCAN", "starting_structure": "a calculated one from the Alexandria database"}, "ground_state": {"method": "r²SCAN", "program": "dft", "energy_above_hull_meV_per_atom": 51, "magnetic_order": "ferromagnetic", "kind_of_order_is_decided_in_this_method": false}, "notes_on_the_results": {"notes": ["No d or f shell in it has a moment of over 0.25 μB, so the model takes the atoms with the largest moments for its spins. Such moments needn't act as rigid spins, so its temperatures may be far off.", "An oxide or a halide without a gap is often a false metal, whose couplings can be far from the real crystal's.", "In this calculation it is a metal.", "All of one atom's couplings add up to: O2 +45.2 meV. The model fades them out between 12 and 24 Å, and each sum is of the faded ones, though the chief couplings are given whole.", "In the model this order is stable against every small turn, so no spiral, canting or other order lies lower.", "Moments this small change their size as they turn, which the model leaves out, so the temperatures may be wrong by a factor of two or more.", "The magnons are from linear spin-wave theory without anisotropy. Their stiffness is the geometric mean of three principal values that run from 99 to 890 meV Å². The higher magnons would be broadened by the electrons' spin flips. The model holds these small moments at a fixed size, so its magnons may be far off.", "The response is on a k-mesh of 448 points, with a smearing of 0.1 eV.", "A metal's distant couplings converge slowly. In our test on 142 metals of up to 16 atoms, by the force theorem, a k-mesh 1.5 times as fine, with the couplings faded out by 36 Å, changed the mean-field temperature by a median 1%. It changed those stiffnesses and magnon speeds that we would give as values by a median 3%, and one in ten by over 14%, and it reversed the order's stability against small turns in 9 of the metals.", "The remaining notes are on the crystal's structure and ground state.", "The magnetic order is undecided, since the lowest states are too close to rank with confidence.", "The ground state's Fermi level lies about 0.2 eV below a gap of about 3.8 eV, with 1 hole between them for every 12 atoms. The crystal's carriers and moments are those of holes in its anions' p bands. A functional without exact exchange spreads such holes too far, and so can a hybrid on the same symmetric structure. A real crystal would probably trap them, on single anions or in bonds between two, and not be a magnetic metal."]}, "run_times": {"this_property": ["r²SCAN single point (12 atoms, 4×4×4 k-mesh, spin-polarised, light settings): 70 s on 4 vCPUs (Intel Xeon).", "r²SCAN single point with exchange couplings (12 atoms, 448 k-points, spin-polarised): 7.7 min on 16 vCPUs (Intel Xeon).", "UppASD, classical Heisenberg Monte Carlo temperature scan with the model's ground state and spin waves (4 spins and 1,966 couplings per cell, supercells of some thousands of spins): 3.9 min on 2 vCPUs (AMD EPYC).", "Together these used 2.3 vCPU-hours."]}}